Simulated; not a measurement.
{"formula": "Ca3MgTe4", "space_group": "Cmmm", "property": "refractive index and optical absorption", "method": {"name": "r²SCAN with spin–orbit coupling, by independent particles, with the shift that would give HSE06's gap without the coupling, and without excitons, local fields or phonons", "program": "dft", "known_error": "In our tests it missed 15 measured gaps of compounds of Tl, Pb or Bi by 0.4 eV on average, mostly too low, and eight refractive indices were 4% too high."}, "notes": ["Each transition is smeared by 0.1 eV, which limits how well an onset is placed.", "The onsets share the error of HSE06's gap. In our tests on 150 semiconductors to which it gave 1 to 4 eV, HSE06 missed the measured gap by 0.3 eV on average, and was up to about 1 eV too narrow in ionic ones.", "The remaining notes are on the crystal's structure and ground state.", "The gap in r²SCAN+rVV10 is typically 20 to 30% too narrow, by our tests.", "With spin–orbit coupling a gap in r²SCAN+rVV10 is usually too narrow, so it needn't be nearer the real one than the gap without."], "structure": {"cell": {"a": 8.832, "b": 12.506, "c": 4.417}, "sites": [["Ca", "2a", 0, 0, 0], ["Ca", "4f", 0.25, 0.25, 0.5], ["Mg", "2b", 0.5, 0, 0], ["Te", "4h", 0.2632, 0, 0.5], ["Te", "4i", 0, 0.2558, 0]], "relaxed_in": "r²SCAN+rVV10", "starting_structure": "a calculated one, made by putting other elements into a structure from the Materials Project or the Crystallography Open Database and relaxing it with the learned potential PET-OMat"}, "values": {"refractive_index_at_long_wavelengths": 2.5, "electronic_permittivity": 6.26, "refractive_index_at_589_nm": 2.7, "refractive_index_at_589_nm_by_polarisation": {"along a": 2.71, "along b": 2.7, "along c": 2.71}, "birefringence_at_long_wavelengths": 0.006, "birefringence_at_589_nm": 0.015, "abbe_number": null, "onset_of_direct_absorption_at_1_per_μm_eV": 2.69, "onset_above_band_gap_eV": 0.73, "onset_of_direct_absorption_at_10_per_μm_eV": 3.53, "direct_absorption_at_589_nm_per_μm": 0, "efficiency_of_an_ideal_solar_cell_0.5_μm_thick_by_direct_absorption_percent": 7.3}, "ground_state": {"method": "r²SCAN+rVV10", "program": "dft", "energy_above_hull_meV_per_atom": 30, "magnetic_order": "none"}, "notes_on_the_results": {"notes": ["Every transition is moved up by 0.36 eV, which without the coupling would make the least direct gap 2.40 eV, as in HSE06. The coupling narrows r²SCAN's least direct gap by 0.28 eV, to 1.76 eV, which the shift makes 2.12 eV. It narrows r²SCAN's band gap by 0.28 eV, and the same change turns the 2.23 eV in HSE06 into 1.96 eV.", "Direct absorption that is under 1 per μm, but can still matter in a thick piece, begins at the least direct gap of 2.12 eV.", "Some polarisation reaches 1 per μm at 2.64 eV, and at 2.83 eV all of them do, a spread of 0.19 eV. By axis, it is first reached at 2.64 eV along a, 2.83 eV along b and 2.69 eV along c.", "Up to 9 eV, the mean ε₂, smoothed, has peaks of 10 at 4.4 eV and 11 at 5.8 eV.", "The mean index rises by 0.1909 from 656 to 486 nm, for an Abbe number of 8.9, which doesn't count, since the crystal absorbs at or near those wavelengths.", "Sunlight (AM1.5G) offers 15.5 mA/cm² above the band gap of 1.96 eV, of which a film 500 nm thick on a mirror, with no reflection at its front, absorbs 4.9 by direct transitions. With only the radiative loss of a perfect absorber with that gap, a film's efficiency would be 7.3%.", "Without the coupling, by the same functional and shift, absorption would reach 1 per μm at 2.89 eV, which is 0.66 eV above its band gap of 2.23 eV; the index at 589 nm would be 2.69; a film's efficiency would be 5.6%."]}, "run_times": {"this_property": ["r²SCAN single point, 2 runs (8 atoms): 5 s (45 k-points) and 15 s (144 k-points) on 4 vCPUs (AMD EPYC).", "r²SCAN single point with band energies, 2 runs (8 atoms, 45 k-points): 13 s (bands at 21 k-points) and 27 s (bands at 72 k-points) on 4 vCPUs (AMD EPYC).", "HSE06 single point with band energies (8 atoms, 45 k-points, bands at 2 k-points): 22 s on 16 vCPUs (Intel Xeon).", "r²SCAN+SOC single point with band energies (8 atoms, 45 k-points, with a search for the band edges over many further k-points): 10 s on 16 vCPUs (AMD EPYC).", "r²SCAN+SOC single point with independent-particle optics (8 atoms, 54 k-points, 3,456-point k-mesh for the optics, 118 empty bands): 19 min on 32 vCPUs (AMD EPYC).", "r²SCAN single point with independent-particle optics (8 atoms, 54 k-points, 3,456-point k-mesh for the optics, 59 empty bands): 2.1 min on 16 vCPUs (AMD EPYC).", "r²SCAN single point with independent-particle optics (8 atoms, 80 k-points, 59 empty bands): 5.4 min on 4 vCPUs (AMD EPYC).", "Together these used 11 vCPU-hours."]}}